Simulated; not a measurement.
{"formula": "Pd3PtB", "space_group": "Immm", "property": "orbital make-up of the electronic states", "method": {"name": "r²SCAN, with Löwdin's projections of the states", "program": "our DFT code", "known_error": "In our tests on 61 crystals, our DFT code and VASP agreed within 0.05 eV on a centre and 1 point on a share nine times in ten, but another choice of orbitals often changes a share by 10 to 60% of itself, and typically moves a centre by 0.1 eV, or by 0.3 for an early metal's d and 0.7 for a metal's p."}, "notes": ["Our DFT code projects the states on free atoms' orbitals, made orthogonal by Löwdin's method, and our own script averages over energy, so counts and shares are approximate.", "A shell's centre is the mean energy of the middle 80% of its filled states, over all its element's atoms, and its marks are the means around their 10% and 90% points. Its count includes its share of the bonds, so a formally empty shell has one too.", "Energies are from the Fermi level, and states are counted down to −12 eV, or −17 for B 2p. A shell may have gaps between its marks, so its centre is a mean and needn't be a level. Weight in a distant band can pull a mark far out, and the centre too.", "Densities of states are of both spins, and are converged to about 5%, except beside narrow peaks and in dips. Those at the Fermi level are averaged over about 0.1 eV, so beside a steep edge they take in its tail.", "The rest of the states lies in shells that aren't named, such as most elements' outer s, or in no orbital, as between the atoms. Most metals' empty p shells aren't projected on, so their neighbours' counts and shares take in part of that weight.", "These states are calculated without spin–orbit coupling, which would split Pt 5d."], "values": {"filled_shells": {"Pd 4d": {"electrons_per_atom": 9.3, "centre_eV": -2.71, "lower_mark_eV": -5.2, "upper_mark_eV": -0.8}, "Pt 5d": {"electrons_per_atom": 8.9, "centre_eV": -3.52, "lower_mark_eV": -6.2, "upper_mark_eV": -0.9}, "B 2p": {"electrons_per_atom": 2.3, "centre_eV": -5.37, "lower_mark_eV": -6.8, "upper_mark_eV": -2.2}}, "states_at_the_fermi_level_per_eV_per_atom": 0.31, "mean_states_per_eV_per_atom_in_ranges_from_the_fermi_level": {"−1.5 to 0 eV": 1.24, "−0.3 to 0 eV": 0.36, "0 to 0.3 eV": 0.32, "0 to 1.5 eV": 0.3}, "shares_at_the_fermi_level_percent": {"Pd 4d": 50, "Pt 5d": 16, "B 2p": 10, "the rest": 24}, "states_at_the_fermi_level_per_eV_per_atom_of_its_element": {"Pd 4d": 0.26, "Pt 5d": 0.25, "B 2p": 0.16}}, "structure": {"cell": {"a": 5.673, "b": 6.109, "c": 7.95}, "sites": [["Pd", "4e", 0.2509, 0, 0], ["Pd", "8l", 0, 0.2492, 0.2595], ["Pt", "4f", 0.2568, 0.5, 0], ["B", "4g", 0, 0.2532, 0]], "relaxed_in": "r²SCAN", "starting_structure": "a calculated one from the Alexandria database"}, "ground_state": {"method": "r²SCAN", "program": "our DFT code", "energy_above_hull_meV_per_atom": 0, "magnetic_order": "none"}, "notes_on_the_results": {"notes": ["Within 1.5 eV of the Fermi level the density of states, per eV and atom and averaged over about 0.1 eV, is highest (1.65) at −0.70 eV. Within 1.5 eV of the Fermi level it is lowest (0.23) at +1.40 eV."]}, "run_times": {"this_property": ["Our DFT code, r²SCAN single point with density of states (10 atoms, 8×8×8 k-mesh, 14×14×14 k-mesh for the density of states): 31 s on 16 vCPUs (AMD EPYC)."]}}